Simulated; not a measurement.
{"formula": "RhAs2O6", "space_group": "C2/m", "property": "refractive index and optical absorption", "method": {"name": "r²SCAN by independent particles, moved to HSE06's gap, without excitons, local fields, phonons or spin–orbit coupling", "program": "dft", "known_error": "We have no test on magnets, and in our tests on 54 other crystals with direct gaps over 1.2 eV, it missed the refractive index measured below the gap by 3% on average."}, "notes": ["The onsets share the error of HSE06's gap. In our one test on a magnet of a 4d or 5d metal HSE06's gap was about 2 eV wider than the measured one, and in 44 magnetic insulators of 3d metals it missed by 0.7 eV on average.", "The remaining notes are on the crystal's structure and ground state.", "r²SCAN can choose the wrong magnetic order, or give one to a crystal that really has none."], "caution": "Some of these results are doubtful; see the notes after them.", "values": {"refractive_index_at_long_wavelengths": 2.18, "electronic_permittivity": 4.73, "refractive_index_at_589_nm": 2.28, "refractive_index_at_589_nm_by_polarisation": {"at 17° from a": 2.21, "along b": 2.3, "at 22° from c": 2.32}, "birefringence_at_long_wavelengths": 0.078, "birefringence_at_589_nm": 0.114, "abbe_number": null, "onset_of_direct_absorption_at_1_per_μm_eV": 2.8, "onset_above_band_gap_eV": 0.38, "onset_of_direct_absorption_at_10_per_μm_eV": 3.52, "direct_absorption_at_589_nm_per_μm": 0, "efficiency_of_an_ideal_solar_cell_0.5_μm_thick_by_direct_absorption_percent": 6.0}, "structure": {"cell": {"a": 4.927, "b": 8.241, "c": 4.582, "beta": 95.34}, "sites": [["Rh", "2a", 0, 0, 0], ["As", "4h", 0, 0.3344, 0.5], ["O", "4i", 0.3871, 0, 0.7195], ["O", "8j", 0.1679, 0.1838, 0.2774]], "relaxed_in": "r²SCAN", "starting_structure": "a calculated one from the Open Quantum Materials Database"}, "ground_state": {"method": "r²SCAN", "program": "dft", "energy_above_hull_meV_per_atom": 62, "magnetic_order": "antiferromagnetic"}, "notes_on_the_results": {"notes": ["Every transition is moved up by 1.68 eV, which makes the least direct gap 2.78 eV, as in HSE06. The band gap in HSE06 is 2.42 eV, and without phonons nothing is absorbed between the two.", "The transition across r²SCAN's least direct gap is forbidden or nearly so: its Kane energy 2|p|²/m is under 0.01 eV. No transition at that point up to 3.0 eV higher has a mean Kane energy of 1 eV.", "Some polarisation reaches 1 per μm at 2.78 eV, and at 2.97 eV all of them do, a spread of 0.19 eV. The first polarisation lies at 39° from c and the last at 31° from a, 87° apart.", "The mean index rises by 0.1149 from 656 to 486 nm, for an Abbe number of 11.1, which doesn't count, since with phonons the crystal would absorb some of that light across its indirect gap.", "The mean indices, the absorption, its onsets and the efficiency are from n and k averaged over the three principal polarisations, whose permittivities are the eigenvalues of the complex tensor. The electronic permittivity is the mean of those eigenvalues in the static limit, and so needn't be the mean index squared.", "Sunlight (AM1.5G) offers 7.2 mA/cm² above the band gap of 2.42 eV, of which a film 500 nm thick on a mirror, with no reflection at its front, absorbs 3.1 by direct transitions. With only the radiative loss of a perfect absorber with that gap, a film's efficiency would be 6.0%. With so indirect a gap a real film also absorbs with a phonon's help, as silicon does, and could be far more efficient. That is as uncertain as the absorption near the edge.", "The shift exceeds the gap that it corrects, so the strength of the absorption near the edge is uncertain. Where that absorption is strong, the index is uncertain too, even at long wavelengths. In a magnet one shift for all transitions is crude, and those within an ion's own shell, which colour many such crystals, are missing.", "The remaining notes are on the crystal's structure and ground state.", "The crystal's relaxation began in space group P-31m with 9 atoms in the primitive cell, and didn't keep that symmetry.", "Against the structure on which the magnetic orders were first compared, the lowest one's relaxation strains the crystal by up to 5.9% and shifts atoms by up to 0.10 Å.", "Without a U, the gap in r²SCAN of a compound with moments on an open d shell can be several times too narrow.", "The ground state leaves out spin–orbit coupling, which is strong on Rh, and can change or remove the moments, and with them the order and any gap."]}, "run_times": {"this_property": ["HSE06 single point with band energies (18 atoms, 45 k-points, bands at 7 k-points, spin-polarised): 2.0 min on 16 vCPUs (Intel Xeon).", "PBEsol+U single point (18 atoms, 18 k-points, spin-polarised): 20 s on 4 vCPUs (Intel Xeon).", "PBEsol+U single point (18 atoms, 18 k-points, spin-polarised): 3 s on 16 vCPUs (Intel Xeon).", "PBEsol+U search for the lowest filling of the orbitals (18 atoms, 18 k-points, spin-polarised, light settings): 26 s on 4 vCPUs (Intel Xeon).", "HSE06 single point with band energies (18 atoms, 45 k-points, bands at 7 k-points, spin-polarised): 2.9 min on 16 vCPUs (Intel Xeon).", "r²SCAN single point with independent-particle optics, 2 runs (18 atoms, 245 k-points, spin-polarised): 73 s (1 k-point for the optics, 33 empty bands) and 56 min (55 empty bands, k·p interpolation between the k-points) on 4 vCPUs (Intel Xeon).", "Together these used 5.2 vCPU-hours."]}}